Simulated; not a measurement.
{"property": "hyperfine couplings of a paramagnetic defect, as ESR and ENDOR would see them", "host": "SiGe, ordered as zinc blende (the real alloy is random)", "formula": "SiGe", "defect": "an interstitial Si", "symbol": "Si_i", "charge": -1, "spin_S": "1/2", "method": "Every coupling is calculated by DFT, and not measured, in the plane-wave PAW program VASP 6.6.1 (a patched build), with the tensors as in Szász, Hornos, Marsman and Gali (Phys. Rev. B 88, 075202). Each is under its method's name: the screened hybrid HSE06; DD-PBE0, an unscreened hybrid with a share of 1/ε∞ = 0.081 of exact exchange (with ε∞ from HSE06 in our DFT code); the meta-GGA r²SCAN; or the GGA PBEsol. With less exact exchange a trapped carrier tends to spread further. The cell has 216 sites, on r²SCAN's lattice from our DFT code, with the Γ point alone, a cutoff of 280 eV and the PAW files Ge_GW and Si_GW. The starting structure and the spin came from an earlier search over sites, shapes and spins, in r²SCAN and HSE06 in our DFT code. HSE06 relaxed it at that spin, aiming at forces under 0.05 eV/Å. Each method was then made self-consistent at that one structure and spin, from HSE06's orbitals. To show the one k-point's error, which is probably smaller in the hybrids, PBEsol was also run on a 2×2×2 Monkhorst–Pack mesh. It leaves out the frozen core's polarisation at Ge and Si. No quadrupole coupling is given for Ge, as the field gradient there depends too much on the PAW file or on spin–orbit coupling. The calculation is scalar-relativistic, with no spin–orbit coupling, and so has no g shift and no orbital term. It has no vibrations either. Nuclear spins, moments and abundances are from EasySpin's table, after Stone (IAEA INDC(NDS)-0658 and 0650).", "lab_check": "For nuclei other than transition-metal guests' own, the method passed its check against 73 measured couplings of 45 centres: HSE06's median error in a coupling's size was 7%, with 65 within 30%. DD-PBE0's was 7%, r²SCAN's 10% and PBEsol's 19%. HSE06's median error in 16 measured quadrupole couplings' sizes was 8%, and 58 of 71 centres had the point group of their source's model. Signs weren't checked, and many of the measured values were read from abstracts or from others' tables. Another 8 measured centres have no finished calculation.", "known_error": "In tests in HSE06 on a few centres, the largest coupling of the atom with the most spin changed by up to 7% in a cell twice as large (5 centres, in SiC, AlN, Si₃N₄ and HfO₂), by up to 3% with a higher cutoff and finer grids (9 centres), and by under 1% when relaxed further (10). In the first two of those tests, weaker couplings changed by up to 11% and 6%. All of those were at the Γ point. For five more centres in smaller cells of InGaZnO₄, In₂O₃ and ZnO, three of them at a mean-value point, the higher cutoff and finer grids changed none by over 4%. In narrower gaps the spin reaches further, and the errors are larger: for Se⁺ in Si, in PBEsol, 512 sites on a mesh changed the nearest Si's coupling by about 20%, and a weaker one by over a factor of two. Each PAW file was tested on a few small radicals or free ions, against all-electron X2C in PySCF in the same functional, with the coupling's operator by our own code. Each isotope below has VASP's error in a for the worst test with s-like spin, and for the worst with pure p or d spin, whose a comes from polarisation alone, where there was such a test. Those errors are percentages of the all-electron HSE06 value, and a positive one lies on the side away from zero. With p or d spin, much of r²SCAN's and PBEsol's difference from HSE06 in a is this error in the core's treatment, so b and the atoms' spins compare the functionals more fairly. The field gradients weren't tested in that way. Quadrupole couplings of B, Zn, Ga, Ge and In may be somewhat off. Searching 47 defects again, with three times the random moves, found a state that was over 0.1 eV lower at 5 of their 154 stable charges (3%), all in oxides.", "definitions": "Couplings are for H = S·A·I, with the state's whole spin S, and include the sign of the isotope's magnetic moment. The isotropic part a is the contact term. The axial part b is half of the dipolar principal value of largest size, so an axial tensor has a + 2b along its axis and a − b across it. At g = 2, 28.0 MHz splits a line by 1 mT. Vzz is the electric field gradient's principal value of largest size, and η is |Vxx − Vyy|/|Vzz|. In the methods other than HSE06, b and Vzz are from the principal values whose axes lie nearest to HSE06's. An atom's spin is the net spin, in electrons, of all the space that is nearer to it than to any other atom, so a vacancy's is shared among its neighbours. The parts by angular momentum are those within its PAW sphere, which misses much of a diffuse orbital and can take in some of a neighbour's. Places are in Å from the defect's middle. They and the axes are in the Cartesian frame of the primitive cell below. A small v is a vacancy.", "notes": ["The search left doubts about this state, such as whether the rearranged host holds its carrier as much as the defect does, or whether it's the lowest.", "In HSE06 13% of the net spin lies on the half of the cell's atoms that are furthest from the defect and from its main spins, so its couplings probably depend on the cell's size."], "structure_in_HSE06": {"in_words": "One Ge lies between the sites, with 2 Ge at 2.39 to 2.59 Å and 5 Si at 2.53 to 2.96 Å. One Si lies on a 4-fold site of Ge, with 4 Si at 2.35 to 2.46 Å and 1 Ge at 2.53 Å. One Si lies between the sites, with 3 Ge at 2.34 to 2.56 Å and 4 Si at 2.46 to 2.97 Å. A 4-fold site of Si is empty, 1.46 Å from the Ge, 2.50 Å from the Si and 1.45 Å from the Si. A host's atom between the sites, with an empty site beside it, has sometimes just swung aside, with its bonds whole.", "atoms_as_element_x_y_z_spin": ["Ge -1.27 -0.55 -0.02 0.15", "Si 1.09 -1.04 0.74 0.03", "Si 0.54 1.23 0.00 0.15", "Ge 1.09 1.82 -2.20 0.02", "Si 2.42 0.36 2.07 0.04", "Si 2.38 -2.37 -0.71 0.00", "Si -0.35 -2.40 2.04 0.04", "Ge -1.88 -1.14 -2.26 0.01", "Ge -1.82 1.85 0.76 0.01", "Si 2.46 3.19 -0.76 0.01", "Si -3.22 -2.49 -0.78 0.01", "Si -3.17 0.34 2.07 0.04", "Si -0.32 3.16 2.08 0.03", "Ge -1.77 -3.79 0.65 0.01", "Ge 3.79 1.76 0.66 0.01"]}, "spin_on_all_atoms_by_element": {"HSE06": {"Ge": 0.48, "Si": 0.52}, "DD-PBE0": {"Ge": 0.47, "Si": 0.52}, "r²SCAN": {"Ge": 0.45, "Si": 0.55}, "PBEsol": {"Ge": 0.47, "Si": 0.53}, "PBEsol on the mesh": {"Ge": 0.44, "Si": 0.56}}, "isotopes": {"²⁹Si": {"I": "1/2", "γ/2π_MHz/T": -8.465, "natural_abundance_percent": 4.6832, "tests_on_radicals": {"with s-like spin": {"all_electron_a_in_HSE06_MHz": -416, "VASP's_error_percent": {"HSE06": 1, "r²SCAN": -5, "PBEsol": 2}}, "with pure p spin": {"all_electron_a_in_HSE06_MHz": -145, "VASP's_error_percent": {"HSE06": 3, "r²SCAN": -15, "PBEsol": 8}}, "VASP's_error_in_b_in_HSE06_percent": -1}}, "⁷³Ge": {"I": "9/2", "γ/2π_MHz/T": -1.49, "Q_barn": -0.19, "natural_abundance_percent": 7.73, "tests_on_radicals": {"with s-like spin": {"all_electron_a_in_HSE06_MHz": -209, "VASP's_error_percent": {"HSE06": 1, "r²SCAN": -2, "PBEsol": 1}}, "with pure p spin": {"all_electron_a_in_HSE06_MHz": -60.2, "VASP's_error_percent": {"HSE06": -3, "r²SCAN": -14, "PBEsol": 0}}, "VASP's_error_in_b_in_HSE06_percent": 1}}}, "about_the_shells": "No symmetry was imposed on the runs. The approximate point group has those of the crystal's operations that keep the nearby atoms within 0.07 Å (0.2 Å in a flexible network, if its bonds match), and the main spins and their couplings within 15%, in HSE06 or on a mesh if one was run. Spins and tensors are averaged over it, since the supercell and its k-point often have less symmetry than the defect. Where they split like nuclei by more than that, the group found is too low. A shell is the nuclei of one element that lie about as far from the defect's middle and whose principal values match within about 5% of the largest, by symmetry or by chance. Its values are their mean, and its place, neighbours and axis are those of one of them. Only the defect's own atoms, those with the most spin and the most strongly coupled are given, and none that lies nearly as close to the defect's image in the next cell. The values are for one frozen structure, whose spin can be gathered on fewer atoms than ESR finds. A real centre that hops or tunnels between like distortions shows their average, and one on another of the host's sites may differ.", "approximate_point_group": "C1", "shells": [{"nucleus": "²⁹Si", "count": 1, "role": "the defect's own", "place_Å": "0.54 1.23 0.00", "from_the_nearest_atom_with_the_most_spin_Å": 2.55, "neighbours": "3 Ge at 2.34 to 2.56 Å and 1 Si at 2.46 Å", "spin_on_each_atom": {"HSE06": 0.15, "DD-PBE0": 0.131, "r²SCAN": 0.149, "PBEsol": 0.107, "PBEsol on the mesh": 0.113}, "spin_in_its_sphere_in_HSE06": {"s": 0.003, "p": 0.057, "d": 0.001}, "isotropic_a_MHz": {"HSE06": -15.3, "DD-PBE0": -10.9, "r²SCAN": -33.1, "PBEsol": -12.4, "PBEsol on the mesh": -15.3}, "axial_b_MHz": {"HSE06": -19.0, "DD-PBE0": -16.4, "r²SCAN": -19.1, "PBEsol": -13.0, "PBEsol on the mesh": -13.9}, "principal_values_in_HSE06_MHz": [-53.4, 4.14, 3.21], "axis_of_b_in_HSE06": "-0.69 0.72 0.03"}, {"nucleus": "²⁹Si", "count": 1, "role": "the defect's own", "place_Å": "1.09 -1.04 0.74", "from_the_nearest_atom_with_the_most_spin_Å": 2.53, "neighbours": "4 Si at 2.35 to 2.46 Å and 1 Ge at 2.53 Å", "spin_on_each_atom": {"HSE06": 0.031, "DD-PBE0": 0.032, "r²SCAN": 0.026, "PBEsol": 0.031, "PBEsol on the mesh": 0.031}, "spin_in_its_sphere_in_HSE06": {"s": -0.003, "p": -0.007, "d": 0.011}, "isotropic_a_MHz": {"HSE06": 27.2, "DD-PBE0": 18.4, "r²SCAN": 26.6, "PBEsol": 10.5, "PBEsol on the mesh": 8.91}, "axial_b_MHz": {"HSE06": 0.73, "DD-PBE0": 0.57, "r²SCAN": 0.9, "PBEsol": 0.44, "PBEsol on the mesh": 0.39}, "principal_values_in_HSE06_MHz": [28.6, 26.6, 26.2], "axis_of_b_in_HSE06": "0.76 -0.49 0.43"}, {"nucleus": "⁷³Ge", "count": 1, "role": "the defect's own and the one with the most spin in HSE06", "place_Å": "-1.27 -0.55 -0.02", "neighbours": "2 Ge at 2.39 to 2.59 Å and 2 Si at 2.53 to 2.55 Å", "spin_on_each_atom": {"HSE06": 0.152, "DD-PBE0": 0.128, "r²SCAN": 0.144, "PBEsol": 0.102, "PBEsol on the mesh": 0.11}, "spin_in_its_sphere_in_HSE06": {"s": 0.002, "p": 0.082}, "isotropic_a_MHz": {"HSE06": 0.71, "DD-PBE0": 1.51, "r²SCAN": 0.45, "PBEsol": -0.4, "PBEsol on the mesh": -1.37}, "axial_b_MHz": {"HSE06": -8.55, "DD-PBE0": -7.22, "r²SCAN": -8.4, "PBEsol": -5.74, "PBEsol on the mesh": -6.16}, "principal_values_in_HSE06_MHz": [-16.4, 9.36, 9.16], "axis_of_b_in_HSE06": "0.76 -0.65 -0.02"}, {"nucleus": "²⁹Si", "count": 1, "place_Å": "-0.35 -2.40 2.05", "from_the_nearest_atom_with_the_most_spin_Å": 2.92, "neighbours": "1 Si at 2.37 Å and 3 Ge at 2.41 to 2.42 Å", "spin_on_each_atom": {"HSE06": 0.039, "DD-PBE0": 0.036, "r²SCAN": 0.04, "PBEsol": 0.033, "PBEsol on the mesh": 0.032}, "spin_in_its_sphere_in_HSE06": {"s": 0.013, "p": 0.008, "d": 0.001}, "isotropic_a_MHz": {"HSE06": -124, "DD-PBE0": -116, "r²SCAN": -124, "PBEsol": -107, "PBEsol on the mesh": -97.7}, "axial_b_MHz": {"HSE06": -2.79, "DD-PBE0": -2.44, "r²SCAN": -2.82, "PBEsol": -2.02, "PBEsol on the mesh": -1.97}, "principal_values_in_HSE06_MHz": [-130, -122, -121], "axis_of_b_in_HSE06": "0.75 0.49 -0.44"}, {"nucleus": "²⁹Si", "count": 1, "place_Å": "2.42 0.36 2.07", "from_the_nearest_atom_with_the_most_spin_Å": 4.34, "neighbours": "1 Si at 2.35 Å and 3 Ge at 2.41 Å", "spin_on_each_atom": {"HSE06": 0.036, "DD-PBE0": 0.034, "r²SCAN": 0.037, "PBEsol": 0.03, "PBEsol on the mesh": 0.03}, "spin_in_its_sphere_in_HSE06": {"s": 0.012, "p": 0.008, "d": 0.001}, "isotropic_a_MHz": {"HSE06": -109, "DD-PBE0": -101, "r²SCAN": -108, "PBEsol": -93.3, "PBEsol on the mesh": -84.6}, "axial_b_MHz": {"HSE06": -2.72, "DD-PBE0": -2.36, "r²SCAN": -2.69, "PBEsol": -1.95, "PBEsol on the mesh": -1.98}, "principal_values_in_HSE06_MHz": [-114, -106, -105], "axis_of_b_in_HSE06": "0.49 0.73 0.48"}, {"nucleus": "²⁹Si", "count": 2, "place_Å": "-3.17 0.34 2.07", "from_the_nearest_atom_with_the_most_spin_Å": 2.96, "neighbours": "4 Ge at 2.40 to 2.41 Å", "spin_on_each_atom": {"HSE06": 0.032, "DD-PBE0": 0.029, "r²SCAN": 0.032, "PBEsol": 0.026, "PBEsol on the mesh": 0.027}, "spin_in_its_sphere_in_HSE06": {"s": 0.011, "p": 0.006, "d": 0.001}, "isotropic_a_MHz": {"HSE06": -98.2, "DD-PBE0": -89.3, "r²SCAN": -96.9, "PBEsol": -80.1, "PBEsol on the mesh": -79.6}, "axial_b_MHz": {"HSE06": -2.3, "DD-PBE0": -2.0, "r²SCAN": -2.33, "PBEsol": -1.65, "PBEsol on the mesh": -1.68}, "principal_values_in_HSE06_MHz": [-103, -96.5, -95.2], "axis_of_b_in_HSE06": "0.43 0.76 -0.49"}, {"nucleus": "²⁹Si", "count": 1, "place_Å": "-0.38 3.15 -3.52", "from_the_nearest_atom_with_the_most_spin_Å": 5.17, "neighbours": "4 Ge at 2.38 to 2.40 Å", "spin_on_each_atom": {"HSE06": 0.011, "DD-PBE0": 0.011, "r²SCAN": 0.013, "PBEsol": 0.011, "PBEsol on the mesh": 0.01}, "spin_in_its_sphere_in_HSE06": {"s": 0.004, "p": 0.002}, "isotropic_a_MHz": {"HSE06": -41.5, "DD-PBE0": -42.4, "r²SCAN": -44.3, "PBEsol": -42.9, "PBEsol on the mesh": -34.1}, "axial_b_MHz": {"HSE06": -0.52, "DD-PBE0": -0.51, "r²SCAN": -0.59, "PBEsol": -0.49, "PBEsol on the mesh": -0.49}, "principal_values_in_HSE06_MHz": [-42.5, -41.0, -40.9], "axis_of_b_in_HSE06": "-0.54 0.63 -0.55"}, {"nucleus": "²⁹Si", "count": 1, "place_Å": "2.42 0.36 -3.52", "from_the_nearest_atom_with_the_most_spin_Å": 5.17, "neighbours": "4 Ge at 2.38 to 2.40 Å", "spin_on_each_atom": {"HSE06": 0.011, "DD-PBE0": 0.011, "r²SCAN": 0.012, "PBEsol": 0.011, "PBEsol on the mesh": 0.01}, "spin_in_its_sphere_in_HSE06": {"s": 0.004, "p": 0.002}, "isotropic_a_MHz": {"HSE06": -41.4, "DD-PBE0": -41.1, "r²SCAN": -43.2, "PBEsol": -40.7, "PBEsol on the mesh": -32.4}, "axial_b_MHz": {"HSE06": -0.55, "DD-PBE0": -0.51, "r²SCAN": -0.6, "PBEsol": -0.45, "PBEsol on the mesh": -0.46}, "principal_values_in_HSE06_MHz": [-42.5, -41.0, -40.7], "axis_of_b_in_HSE06": "0.70 -0.60 -0.40"}], "agreement_between_methods": {"about": "Each is against HSE06. The overlap is 1 − Σ|s − s′|/Σ(|s| + |s′|) over all atoms, and is 1 where their spins are the same. The counts and the mean are over the shells above that have a principal value of 5 MHz or more in HSE06, and the mean is of the changes' sizes, in the principal value whose axis lies nearest to that of HSE06's largest.", "DD-PBE0": {"overlap_of_the_atoms'_spins": 0.94, "shells_with_the_same_sign_of_a": "8 of 8", "same_strongest_shell": true, "mean_change_in_the_largest_principal_value_percent": 12}, "r²SCAN": {"overlap_of_the_atoms'_spins": 0.96, "shells_with_the_same_sign_of_a": "8 of 8", "same_strongest_shell": true, "mean_change_in_the_largest_principal_value_percent": 6}, "PBEsol": {"overlap_of_the_atoms'_spins": 0.87, "shells_with_the_same_sign_of_a": "7 of 8", "same_strongest_shell": true, "mean_change_in_the_largest_principal_value_percent": 21}}, "host_crystal": {"space_group": "F-43m", "primitive_cell_Å": ["2.7734 -2.7734 0.0000", "-2.7734 0.0000 -2.7734", "2.7734 2.7734 0.0000"], "supercell_matrix": [[3, 6, 3], [3, 0, 3], [3, 0, -3]], "nearest_image_Å": 16.6}, "run_times": ["a rough start in PBEsol or PBEsol+U, an HSE06 relaxation, and the couplings in HSE06 and then in the three other methods, and in PBEsol on a mesh, in VASP (217 atoms): 5,270 s on 32 vCPUs (AMD EPYC)."]}